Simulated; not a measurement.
{"formula": "Ge", "space_group": "Fd-3m", "property": "sound speeds, the Debye temperature, and rough estimates of the thermal conductivity", "method": {"name": "Christoffel's equation for sound, starting from the crystal as relaxed in BEEF-vdW", "program": "VASP 6.6.1", "run_in": "BEEF-vdW", "by_quantity": ["Debye temperature, longitudinal speed of sound, transverse speed of sound: BEEF-vdW, from the elastic constants"], "in_general": "The elastic constants, from strained cells in the ground state's own method, give the speeds and the Debye temperature. Cahill's model gives the conductivity of a glass, and Slack's formula a rough one for the crystal, with no scattering calculated and the anharmonicity guessed from Poisson's ratio. In our test on 51 measured crystals, with r²SCAN's elastic constants, Slack's was typically off by a factor of 2.6, either way. The ground state's own program gives the stresses. Our own scripts fit the elastic constants to them, and apply the published formulas."}, "values": {"longitudinal_sound_speed_of_a_polycrystal_in_km/s": 4.8, "shear_sound_speed_of_a_polycrystal_in_km/s": 2.98, "Debye_mean_of_the_sound_speeds_in_km/s": 3.27, "highest_sound_speed_in_any_direction_in_km/s": 5.07, "lowest_sound_speed_in_any_direction_in_km/s": 2.57, "acoustic_impedance_of_a_polycrystal_in_MRayl": 23.7, "Debye_temperature_from_the_elastic_constants_in_K": 335, "least_lattice_thermal_conductivity_at_300_K_by_Cahill's_model_in_W/(m_K)": 0.66, "lattice_thermal_conductivity_at_300_K_by_Slack's_formula_in_W/(m_K)": null}, "structure": {"origin_choice": 2, "cell": {"a": 5.803}, "sites": [["Ge", "8a", 0.125, 0.125, 0.125]], "relaxed_in": "BEEF-vdW", "starting_structure": "a measured one from the Crystallography Open Database"}, "notes_on_the_results": {"notes": ["Sound, from the elastic constants by VASP's BEEF-vdW: in a polycrystal 4.80 km/s lengthwise and 2.98 in shear, from a bulk modulus of 55.1 GPa, a shear modulus of 43.9 GPa and a density of 4.94 g/cm³. Its acoustic impedance is 23.7 MRayl.", "The three waves' speeds in km/s are 4.47, 3.30 and 3.30 along a. Over all directions they range from 2.57 to 5.07.", "Debye temperature: 335 K, from a mean speed of 3.27 km/s, which is over the single crystal's directions and weights the slowest waves most.", "Cahill's model gives 0.66 W/(m K) at 300 K for the conductivity that its lattice would have as a glass, which is roughly the least that it could have.", "In BEEF-vdW it is a metal, whose electrons carry and scatter heat, so Slack's estimate is left out."]}, "run_times": {"this_calculation": ["The learned potential PET-OMat, finite-difference Hessian to precondition DFT's relaxation, 2 runs (2 atoms): 7 to 8 s each on 4 vCPUs (AMD EPYC).", "VASP, BEEF-vdW relaxation in a fixed cell for the elastic constants, 2 runs (2 atoms, 20×20×20 k-mesh): 4.5 min (3 steps) and 4.8 min (2 steps) on 16 vCPUs (AMD EPYC).", "Together these used 2.5 vCPU-hours."]}}